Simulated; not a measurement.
{"series": "Ions by the loss of CO from M(CO)5(OH2), in the gas", "what_changes": "the central atom, M", "about": "These values are gathered from the members' own records, and the series may have further members that aren't given here. A pair of members is compared in the methods that have both. The methods disagree on it if two put it in opposite orders, each by more than any stated margin, and it's otherwise too close to tell if one is within that margin. Signs are counted likewise. A percentage is null where the mean size is within the margin. Agreement between methods doesn't show that they're right.", "quantities": [{"quantity": "the threshold at 0 K of dissociative ionisation, in eV", "methods_and_checks": ["A threshold is the least energy that an electron has to bring for the parts at rest, with no barrier or resonance calculated, and a negative one means that the step gives out energy. Single points in PySCF, in a triple-zeta basis with diffuse functions (quadruple zeta for CCSD(T)), on ωB97X-D3(BJ) structures, with a shared spin–orbit shift and, unless the value is vertical, zero-point energy. A member may never have been made. Each ion has the lowest form that any start reached. Other isomers weren't searched for, and may lie lower. The check that follows covers only the members that are marked as within it. On 16 measured thresholds of dissociative ionisation (of halomethanes, three hydrides and three carbonyls), ωB97M-V is off by a mean of 0.25 eV (2.1%), which passes the limit of 3% that was set beforehand, as do its trends."], "members": [{"member": "e⁻ + Cr(CO)5(OH2) → Cr(CO)4(OH2)⁺ + CO + 2 e⁻", "note": "The methods disagree on the spin of Cr(CO)4(OH2)⁺: the doublet is lower in r²SCAN-D4 and B2GP-PLYP-D3(BJ), by up to 0.29 eV. The relaxed Cr(CO)4(OH2)⁺ is taken as the quartet in every method. ωB97M-V lies 0.67 eV outside the other functionals' range for this value, so the main value is unsure. In smaller compounds of transition metals where it did so, CCSD(T) usually lay towards the others. Its own record has more doubts.", "ωB97M-V": 7.77, "PBE0-D3(BJ)": 8.44, "r²SCAN-D4": 9.17, "B2GP-PLYP-D3(BJ)": 9.91}, {"member": "e⁻ + Mo(CO)5(OH2) → Mo(CO)4(OH2)⁺ + CO + 2 e⁻", "note": "ωB97M-V lies 0.56 eV outside the other functionals' range for this value, so the main value is unsure. In smaller compounds of transition metals where it did so, CCSD(T) usually lay towards the others.", "ωB97M-V": 8.46, "PBE0-D3(BJ)": 9.03, "r²SCAN-D4": 9.24, "B2GP-PLYP-D3(BJ)": 9.17}, {"member": "e⁻ + W(CO)5(OH2) → W(CO)4(OH2)⁺ + CO + 2 e⁻", "note": "ωB97M-V lies 0.56 eV outside the other functionals' range for this value, so the main value is unsure. In smaller compounds of transition metals where it did so, CCSD(T) usually lay towards the others.", "ωB97M-V": 8.7, "PBE0-D3(BJ)": 9.26, "r²SCAN-D4": 9.46, "B2GP-PLYP-D3(BJ)": 9.33}], "agreement": {"margin": 0.05, "all methods": {"on_each_member's_sign": {"agree": 3, "disagree": 0}, "on_each_pair's_order": {"agree": 1, "disagree": 2}}, "PBE0-D3(BJ) against ωB97M-V": {"on_each_member's_sign": {"agree": 3, "disagree": 0}, "on_each_pair's_order": {"agree": 3, "disagree": 0}, "mean_difference": 0.6, "mean_absolute_difference_as_percent_of_the_mean_size": 7.2, "mean_absolute_difference_in_changes_between_members_as_percent_of_their_mean_size": 11.8}, "r²SCAN-D4 against ωB97M-V": {"on_each_member's_sign": {"agree": 3, "disagree": 0}, "on_each_pair's_order": {"agree": 3, "disagree": 0}, "mean_difference": 0.98, "mean_absolute_difference_as_percent_of_the_mean_size": 11.8, "mean_absolute_difference_in_changes_between_members_as_percent_of_their_mean_size": 68.8}, "B2GP-PLYP-D3(BJ) against ωB97M-V": {"on_each_member's_sign": {"agree": 3, "disagree": 0}, "on_each_pair's_order": {"agree": 1, "disagree": 2}, "mean_difference": 1.16, "mean_absolute_difference_as_percent_of_the_mean_size": 14.0, "mean_absolute_difference_in_changes_between_members_as_percent_of_their_mean_size": 162.4}}}, {"quantity": "the threshold at 0 K of dissociative attachment, with the electron on what remains, in eV", "methods_and_checks": ["A threshold is the least energy that an electron has to bring for the parts at rest, with no barrier or resonance calculated, and a negative one means that the step gives out energy. Single points in PySCF, in a triple-zeta basis with diffuse functions (quadruple zeta for CCSD(T)), on ωB97X-D3(BJ) structures, with a shared spin–orbit shift and, unless the value is vertical, zero-point energy. A member may never have been made. Each ion has the lowest form that any start reached. Other isomers weren't searched for, and may lie lower. Thresholds of attachment aren't checked against measurements."], "members": [{"member": "e⁻ + Cr(CO)5(OH2) → Cr(CO)4(OH2)⁻ + CO", "ωB97M-V": 0.29, "PBE0-D3(BJ)": 0.21, "r²SCAN-D4": 0.1, "B2GP-PLYP-D3(BJ)": 0.22}, {"member": "e⁻ + Mo(CO)5(OH2) → Mo(CO)4(OH2)⁻ + CO", "ωB97M-V": 0.33, "PBE0-D3(BJ)": 0.31, "r²SCAN-D4": 0.23, "B2GP-PLYP-D3(BJ)": 0.37}, {"member": "e⁻ + W(CO)5(OH2) → W(CO)4(OH2)⁻ + CO", "ωB97M-V": 0.38, "PBE0-D3(BJ)": 0.41, "r²SCAN-D4": 0.35, "B2GP-PLYP-D3(BJ)": 0.51}], "agreement": {"margin": 0.05, "all methods": {"on_each_member's_sign": {"agree": 3, "disagree": 0}, "on_each_pair's_order": {"agree": 1, "disagree": 0, "too_close_to_tell": 2}}, "PBE0-D3(BJ) against ωB97M-V": {"on_each_member's_sign": {"agree": 3, "disagree": 0}, "on_each_pair's_order": {"agree": 1, "disagree": 0, "too_close_to_tell": 2}, "mean_difference": -0.0233, "mean_absolute_difference_as_percent_of_the_mean_size": 13.0, "mean_absolute_difference_in_changes_between_members_as_percent_of_their_mean_size": 122.2}, "r²SCAN-D4 against ωB97M-V": {"on_each_member's_sign": {"agree": 3, "disagree": 0}, "on_each_pair's_order": {"agree": 1, "disagree": 0, "too_close_to_tell": 2}, "mean_difference": -0.107, "mean_absolute_difference_as_percent_of_the_mean_size": 32.0, "mean_absolute_difference_in_changes_between_members_as_percent_of_their_mean_size": 177.8}, "B2GP-PLYP-D3(BJ) against ωB97M-V": {"on_each_member's_sign": {"agree": 3, "disagree": 0}, "on_each_pair's_order": {"agree": 1, "disagree": 0, "too_close_to_tell": 2}, "mean_difference": 0.0333, "mean_absolute_difference_as_percent_of_the_mean_size": 24.0, "mean_absolute_difference_in_changes_between_members_as_percent_of_their_mean_size": 222.2}}}]}